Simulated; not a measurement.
{"formula": "AgRhF6", "space_group": "P-1", "property": "effective masses", "method": {"name": "r²SCAN without spin–orbit coupling or phonons, as the bare bands' conductivity masses, averaged over each edge's carriers at 300 K", "program": "The DFT code and BoltzTraP2 26.3.1", "known_error": "We have no test on magnets, whose masses depend strongly on the functional."}, "notes": ["A carrier's mass is the harmonic mean over directions.", "The distance to the next band is the least at one k-point, among the states within 0.1 eV of the edge.", "A density-of-states mass is that of one band with both spins which would hold as many carriers.", "The moments are held in their order, which a real crystal may have lost at 300 K. Another order, even of nearly the same energy, can halve or double a heavy mass.", "Coordinates of k are in the reciprocal axes of the conventional cell.", "The remaining notes are on the crystal's structure and ground state.", "r²SCAN can choose the wrong magnetic order, or give one to a crystal that really has none."], "caution": "Some of these results are doubtful; see the notes after them.", "values": {"electron_mass_mₑ": 2.6, "electron_masses_by_direction_mₑ": {"at 28° from c": 1.4, "at 28° from a": 2.7, "at 11° from the normal to the ac plane": 9.5}, "electron_density_of_states_mass_mₑ": 3.6, "effective_density_of_conduction_states_at_300_K_per_cm3": 1.7e+20, "conduction_bottom_at": "near k = (0.11, 0.12, −0.55)", "distance_to_the_next_conduction_band_of_its_spin_eV": 0.05, "distance_to_the_conduction_bottom_of_the_other_spin_eV": 2.11, "hole_mass_mₑ": 2.6, "hole_masses_by_direction_mₑ": {"at 40° from a": 1.3, "at 12° from the normal to the ac plane": 4.2, "at 37° from c": 6.5}, "hole_density_of_states_mass_mₑ": 3.5, "effective_density_of_valence_states_at_300_K_per_cm3": 1.7e+20, "valence_top_at": "near k = (0.36, 0.09, 0.24)", "distance_to_the_next_valence_band_of_its_spin_eV": 0.2, "distance_to_the_valence_top_of_the_other_spin_eV": 0.32}, "structure": {"cell": {"a": 4.983, "b": 5.032, "c": 5.539, "alpha": 113.14, "beta": 91.72, "gamma": 118.39}, "sites": [["Ag", "1a", 0, 0, 0], ["Rh", "1f", 0.5, 0, 0.5], ["F", "2i", 0.1266, 0.5792, 0.277], ["F", "2i", 0.2653, 0.1488, 0.7192], ["F", "2i", 0.4351, 0.1753, 0.2638]], "relaxed_in": "r²SCAN", "starting_structure": "a calculated one from the Materials Cloud three-dimensional crystals database, as copied in the data set Massive Atomic Diversity"}, "ground_state": {"method": "r²SCAN", "program": "dft", "energy_above_hull_meV_per_atom": 0, "magnetic_order": "ferromagnetic"}, "notes_on_the_results": {"notes": ["HSE06 puts the conduction bottom near k = (0.2, 0.25, 0.25), so the electrons' masses may differ from these.", "The gap of these bands, 0.14 eV, is well under HSE06's, 1.56, so their edges may be other states than the real ones, or have other shapes.", "The remaining notes are on the crystal's structure and ground state.", "The crystal's relaxation began in space group R-3 with 8 atoms in the primitive cell, and didn't keep that symmetry.", "Without a U, the gap in r²SCAN of a compound with moments on an open d shell can be several times too narrow.", "The ground state leaves out spin–orbit coupling, which is strong on Rh, and can change or remove the moments, and with them the order and any gap."]}, "run_times": {"this_property": ["r²SCAN single point with band energies, 6 runs (8 atoms, 432 k-points, spin-polarised): from 14 s (bands at 2 k-points) to 64 s (bands at 320 k-points) on 16 vCPUs, summing to 3.5 min.", "BoltzTraP2, band interpolation and Boltzmann transport (8 atoms, 6 bands, 786 irreducible k-points): 23 s on 4 vCPUs (Intel Xeon).", "Together these used 58 vCPU-minutes."]}}